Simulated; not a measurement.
{"formula": "LaCoPd2Ga4", "space_group": "R-3m", "property": "Bader charges", "method": {"name": "r²SCAN, with Bader's analysis of the density", "program": "our DFT code", "known_error": "In our tests on over 100 crystals, our DFT code's and VASP's mean charges of an element differed by 0.01 e in the median, and by about 0.3 e at most, in perchlorates, where our DFT code's match a calculation with all the electrons."}, "notes": ["Sites are numbered by element in the order of the structure's list, and are given only where an element's atoms differ by 0.05 e or more.", "A Bader charge is not an oxidation state: in a salt it's usually smaller, and in an alloy it also counts how the atoms share the space.", "Our own script averages the atoms' charges, and gives any maximum of the density on a bond between two like atoms of a non-metal or metalloid to those atoms.", "Electrons between the atoms, as in an electride, count as an atom's unless the density has a maximum there.", "The remaining notes are on the crystal's structure and ground state.", "r²SCAN puts the magnetic metals Cr, Fe and Co too low in energy beside many of their compounds, so one that has been made can seem unstable, most of all where that element is among its competing phases.", "r²SCAN can give a metal moments that are too large, or that the real one lacks, and can choose the wrong order."], "caution": "The crystal's structure or ground state is in some doubt; see the notes after the results.", "values": {"mean_charges_e": {"La": 1.48, "Co": -0.08, "Pd": -0.91, "Ga": 0.1}, "charges_of_unlike_sites_e": {"Ga1": 0.38, "Ga2": -0.17}, "mean_basin_volumes_Å3": {"La": 23.7, "Co": 12.5, "Pd": 20.1, "Ga": 15.8}}, "structure": {"cell": {"a": 4.24, "c": 26.858}, "sites": [["La", "3a", 0, 0, 0], ["Co", "3b", 0, 0, 0.5], ["Pd", "6c", 0, 0, 0.2321], ["Ga", "6c", 0, 0, 0.1346], ["Ga", "6c", 0, 0, 0.4062]], "relaxed_in": "r²SCAN", "starting_structure": "a calculated one from the Alexandria database"}, "ground_state": {"method": "r²SCAN", "program": "our DFT code", "energy_above_hull_meV_per_atom": 92, "magnetic_order": "antiferromagnetic"}, "notes_on_the_results": {"notes": ["The remaining notes are on the crystal's structure and ground state.", "In its magnetic order, a distortion strains the crystal by up to 0.5% and shifts atoms by up to 0.01 Å, which is averaged out in the structure that is given."]}, "run_times": {"this_property": ["Our DFT code, r²SCAN single point with Bader charges (16 atoms, 360 k-points, spin-polarised): 43 s on 16 vCPUs (AMD EPYC)."]}}